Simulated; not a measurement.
{"formula": "SrZrO2S", "space_group": "P4mm", "property": "band gap under pressure", "method": {"name": "r²SCAN, from cells of slightly less and more volume with the shape and atoms relaxed, at 0 K", "program": "dft", "known_error": "In our tests of r²SCAN on nine mostly stiff crystals without moments, the gap's dE/d ln V was on average 1.0 eV from the measured one and its dE/dP 7 meV per GPa, though a soft crystal's error per GPa can be many times that."}, "notes": ["The remaining notes are on the crystal's structure and ground state.", "The gap in r²SCAN is typically 20 to 30% too narrow, by our tests."], "values": {"gap_slope_with_pressure_meV_per_GPa": 52.4, "gap_slope_with_log_volume_eV": -4.61, "least_direct_gap_slope_with_log_volume_eV": -2.81, "hydrostatic_bulk_modulus_GPa": 88.1}, "structure": {"cell": {"a": 3.989, "c": 5.814}, "sites": [["Sr", "1a", 0, 0, 0], ["Zr", "1b", 0.5, 0.5, 0.3731], ["O", "2c", 0.5, 0, 0.2762], ["S", "1b", 0.5, 0.5, 0.796]], "relaxed_in": "r²SCAN", "starting_structure": "a calculated one from the Alexandria database"}, "ground_state": {"method": "r²SCAN", "program": "dft", "energy_above_hull_meV_per_atom": 103, "band_gap_eV": 3.49, "magnetic_order": "none"}, "notes_on_the_results": {"notes": ["With 2% less and more volume (steps of 0.02 in ln V), and the shape and atoms relaxed, the pressure changes by +1.82 and −1.70 GPa, which is a bulk modulus of 88.1 GPa. Each 1% of volume changes a by 0.13% and c by 0.74%.", "The r²SCAN gap changes by +91 meV when squeezed and by −94 meV when stretched, so dE/d ln V is −4.61 eV and dE/dP is 52.4 meV per GPa.", "The least direct gap changes by +54 meV when squeezed and by −58 meV when stretched, so its dE/d ln V is −2.81 eV and its dE/dP is 31.9 meV per GPa."]}, "run_times": {"this_property": ["r²SCAN relaxation in a fixed cell, 7 runs (5 atoms, 392 k-points): from 10 s (1 step) to 16 s (4 steps) on 4 vCPUs, summing to 81 s.", "r²SCAN single point with band energies, 3 runs (5 atoms, 96 k-points, bands at 45 k-points): 6 to 7 s each on 4 vCPUs (AMD EPYC), summing to 20 s.", "Together these used 6.7 vCPU-minutes."]}}